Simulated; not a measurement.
{"material": "Cu(001) on SrHfO₃(001) (orthorhombic perovskite structure)", "family": "metal films on oxides and halides", "design": {"metal": "Cu(001)", "substrate": "SrHfO3(001)"}, "interface": "Cu(001) on SrHfO₃(001) (orthorhombic perovskite structure)", "metal_structure": "fcc", "model": "A clean film on a clean face, at 0 K. It is strained to a common cell with at least six of its atoms to a layer, and never to a smaller one or a multiple of that, even where the two lattices match, so it usually meets the face at many different sites. The work of adhesion is the work to part them, or twice the metal's surface energy if that is less. The contact angle follows from it by the Young–Dupré equation.", "method": "r²SCAN+rVV10 with PAW at 450 eV, in the DFT code. The learned potential PET-MAD searched for the face's reconstruction and the film's placing, and DFT relaxed the lowest that it found, with the ceramic's lower half held and the film's outer layers rigid. There is no dipole correction. Each material's crystal and surface energy, and an insulator's band edges, were calculated once beforehand, and aren't among this design's timed runs.", "check_against_measurements": {"summary": "The work of adhesion was compared with published wetting, mostly read at second hand (Harding 1970, Ogino 1973, Li 1992, Gladkikh 2015, and others). Nearly all is of liquid drops, whose works were divided by 0.78, the median ratio of the liquids' measured tensions to the calculated surface energies. On 46 pairs, changes were 0.73 J/m² off, against 0.84 for predicting none, but changes of substrate alone were no better than predicting none, and Fe, Co and Ni on silica came out about 1 J/m² too low. So the least change is supported only for a change of metal. A single contact angle, fitted to all pairs, does better, at 0.60. Pairs that reacted in the laboratory were left out, though some are allowed here, such as Ti on MgO. The angle was not scored, and the height and the barrier are unchecked. Three pairs that were found later, on Y₂O₃ and BaTiO₃, were missed by 0.4 to 0.6 J/m², and leave those figures nearly as they are. Only 16 of the listed crystals were compared, so the rest are unchecked, as are films of Sb, Bi and compounds.", "properties": {"work of adhesion": {"bar": "missed, with an error in a change of 0.73 J/m² where at most 0.45 was allowed, and 73% of signs right where 80% were needed", "least_change_taken_as_resolved": "0.8 J/m²"}}, "failed": {"a work of adhesion's change between two substrates": "an error in a change of 0.68 J/m², against a bar of 0.45 and 0.60 for predicting no change"}}, "work_of_adhesion_J_per_m2": 1.23, "work_to_part_J_per_m2": 1.23, "work_to_part_before_sides_relax_J_per_m2": 1.58, "work_to_part_by_PET_MAD_J_per_m2": 0.87, "given_back_as_sides_relax_J_per_m2": {"film": 0.07, "ceramic": 0.29}, "contact_angle_degrees": 113, "metal_surface_energy_J_per_m2": 2.02, "ceramic_surface_energy_mean_of_both_faces_J_per_m2": 1.63, "first_layer_above_highest_ceramic_atom_angstrom": 1.66, "first_layer_to_nearest_ceramic_atom": {"Cu–O": {"least_angstrom": 1.93, "mean_angstrom": 2.56, "film_atoms": 15, "film_atoms_near_the_least": 7, "near_means_within_angstrom": 0.35}, "Cu–Sr": {"least_angstrom": 2.97, "mean_angstrom": 3.42, "film_atoms": 15, "film_atoms_near_the_least": 7, "near_means_within_angstrom": 0.35}, "Cu–Hf": {"least_angstrom": 2.86, "mean_angstrom": 3.44, "film_atoms": 15, "film_atoms_near_the_least": 5, "near_means_within_angstrom": 0.35}}, "in_the_top_angstrom_of_a_cell_of_the_bare_face": "4 O, 2 Sr and 2 Hf", "area_angstrom2": 94.1, "film_principal_strains": [0.0268, -0.0362], "angle_as_laid_between_film_shortest_in_plane_bond_and_face_shortest_repeat_degrees": 25.1, "k_mesh": [5, 2, 1], "electron_barrier_with_HSE06_edges_eV": 1.88, "ceramic_HSE06_gap_on_its_mesh_eV": 5.88, "barrier_range_over_the_middle_atoms_eV": 0.39, "barrier_definition": "The bulk's HSE06 conduction edge, lined up on the electrostatic potential at the slab's middle atoms, less the slab's r²SCAN+rVV10 Fermi level. The range is the span of those atoms' line-ups. That span is between single sites of a thin, relaxed slab, and isn't the mean's error. In 173 test designs the innermost atoms alone moved the mean by at most about 0.25 eV.", "bulk_HSE06_and_r2SCAN_edges_seconds_on_16_CPUs": 79, "crystals": ["SrHfO₃ is indexed in Pnma, with a = 5.781 Å, b = 8.139 Å, c = 5.754 Å, as DFT relaxed it. It started from the Materials Project's entry mp-3378, which PET-MAD relaxed first."], "structure_relaxed_by_PET_MAD": {"cell_angstrom": [[5.781, 0.0, 0.0], [0.0, 16.279, 0.0], [0.0, 0.0, 28.764]], "elements": ["O", "O", "O", "O", "O", "O", "Sr", "Sr", "Hf", "Hf", "Hf", "Hf", "Sr", "Sr", "O", "O", "O", "O", "O", "O", "O", "O", "O", "O", "O", "O", "Sr", "Sr", "Hf", "Hf", "Hf", "Hf", "Sr", "Sr", "O", "O", "O", "O", "O", "O", "O", "O", "O", "O", "O", "O", "Sr", "Sr", "Hf", "Hf", "Hf", "Hf", "Sr", "Sr", "O", "O", "O", "O", "O", "O", "O", "O", "O", "O", "O", "O", "Sr", "Sr", "Hf", "Hf", "Hf", "Hf", "Sr", "Sr", "O", "O", "O", "O", "O", "O", "Cu", "Cu", "Cu", "Cu", "Cu", "Cu", "Cu", "Cu", "Cu", "Cu", "Cu", "Cu", "Cu", "Cu", "Cu", "Cu", "Cu", "Cu", "Cu", "Cu", "Cu", "Cu", "Cu", "Cu", "Cu", "Cu", "Cu", "Cu", "Cu", "Cu", "Cu", "Cu", "Cu", "Cu", "Cu", "Cu", "Cu", "Cu", "Cu", "Cu", "Cu", "Cu", "Cu", "Cu", "Cu", "Cu", "Cu", "Cu", "Cu", "Cu", "Cu", "Cu", "Cu", "Cu", "Cu", "Cu", "Cu", "Cu", "Cu", "Cu"], "positions_angstrom": [[3.882, 8.093, 5.5], [3.882, 16.233, 5.5], [3.882, 4.115, 5.5], [3.882, 12.255, 5.5], [0.201, 2.034, 6.038], [0.201, 10.174, 6.038], [2.731, 6.104, 6.349], [2.731, 14.244, 6.349], [5.54, 0.048, 6.476], [5.54, 8.187, 6.476], [5.539, 4.021, 6.476], [5.539, 12.161, 6.476], [2.749, 2.035, 6.189], [2.749, 10.174, 6.189], [0.145, 6.104, 6.472], [0.145, 14.243, 6.472], [1.655, 3.899, 7.608], [1.655, 12.039, 7.608], [1.655, 0.17, 7.608], [1.655, 8.309, 7.608], [4.643, 0.25, 8.194], [4.643, 8.389, 8.194], [4.643, 3.819, 8.194], [4.643, 11.958, 8.194], [3.046, 6.104, 8.876], [3.046, 14.244, 8.876], [0.161, 2.034, 9.342], [0.161, 10.174, 9.342], [2.835, 16.262, 9.261], [2.835, 8.123, 9.261], [2.835, 4.086, 9.261], [2.835, 12.225, 9.261], [5.63, 6.104, 9.324], [5.63, 14.243, 9.324], [2.79, 2.035, 9.632], [2.79, 10.174, 9.632], [1.257, 4.371, 10.546], [1.257, 12.51, 10.546], [1.257, 7.838, 10.546], [1.257, 15.977, 10.546], [4.129, 7.858, 10.969], [4.13, 16.018, 10.983], [4.125, 4.329, 10.981], [4.147, 12.484, 10.959], [5.697, 2.034, 11.872], [5.702, 10.167, 11.896], [2.742, 6.121, 12.165], [2.754, 14.211, 12.169], [5.757, 16.254, 12.19], [5.733, 8.116, 12.202], [5.748, 4.085, 12.186], [5.753, 12.228, 12.204], [3.021, 2.03, 12.118], [3.007, 10.165, 12.163], [0.158, 6.093, 12.56], [0.156, 14.252, 12.582], [1.699, 3.747, 13.403], [1.759, 11.976, 13.308], [1.708, 0.317, 13.419], [1.671, 8.38, 13.405], [4.592, 0.167, 13.893], [4.518, 8.271, 13.885], [4.579, 3.925, 13.894], [4.55, 12.038, 13.869], [2.941, 6.086, 14.744], [2.977, 14.268, 14.768], [5.786, 2.029, 15.04], [5.757, 10.17, 15.057], [2.827, 0.033, 15.043], [2.735, 8.13, 15.078], [2.798, 4.051, 15.032], [2.761, 12.192, 15.039], [5.631, 6.084, 15.064], [5.644, 14.274, 15.11], [3.165, 2.054, 15.437], [2.918, 10.156, 15.324], [1.12, 4.108, 16.157], [0.978, 12.286, 15.886], [1.004, 7.995, 16.14], [1.188, 16.27, 16.204], [7.005, 6.782, 17.861], [4.524, 5.612, 17.946], [8.078, 4.533, 17.831], [5.776, 8.888, 17.823], [9.339, 7.792, 17.917], [6.979, 12.177, 17.8], [4.637, 11.11, 17.928], [8.227, 9.981, 17.766], [5.714, 14.273, 18.108], [9.287, 13.236, 17.88], [6.815, 17.492, 17.867], [4.512, 16.355, 17.845], [8.012, 15.342, 17.834], [5.74, 19.785, 17.784], [9.274, 18.586, 17.649], [8.625, 6.147, 19.67], [6.343, 5.088, 19.643], [3.982, 3.928, 19.602], [7.558, 8.38, 19.66], [5.24, 7.254, 19.676], [8.64, 11.582, 19.648], [6.399, 10.508, 19.6], [4.09, 9.437, 19.647], [7.508, 13.744, 19.678], [5.192, 12.638, 19.735], [8.65, 17.049, 19.624], [6.34, 15.949, 19.726], [3.964, 14.856, 19.693], [7.468, 19.154, 19.606], [5.164, 18.112, 19.58], [6.923, 6.706, 21.483], [4.61, 5.621, 21.483], [8.079, 4.536, 21.483], [5.767, 8.877, 21.483], [9.235, 7.791, 21.483], [6.923, 12.132, 21.483], [4.61, 11.047, 21.483], [8.079, 9.962, 21.483], [5.767, 14.303, 21.483], [9.235, 13.218, 21.483], [6.923, 17.558, 21.483], [4.61, 16.473, 21.483], [8.079, 15.388, 21.483], [5.767, 19.729, 21.483], [9.235, 18.644, 21.483], [8.657, 6.164, 23.264], [6.345, 5.078, 23.264], [4.032, 3.993, 23.264], [7.501, 8.334, 23.264], [5.189, 7.249, 23.264], [8.657, 11.59, 23.264], [6.345, 10.504, 23.264], [4.032, 9.419, 23.264], [7.501, 13.76, 23.264], [5.189, 12.675, 23.264], [8.657, 17.016, 23.264], [6.345, 15.931, 23.264], [4.032, 14.845, 23.264], [7.501, 19.186, 23.264], [5.189, 18.101, 23.264]]}, "structure_relaxed_by_DFT": {"cell_angstrom": [[5.781, 0.0, 0.0], [0.0, 16.279, 0.0], [0.0, 0.0, 28.764]], "elements": ["O", "O", "O", "O", "O", "O", "Sr", "Sr", "Hf", "Hf", "Hf", "Hf", "Sr", "Sr", "O", "O", "O", "O", "O", "O", "O", "O", "O", "O", "O", "O", "Sr", "Sr", "Hf", "Hf", "Hf", "Hf", "Sr", "Sr", "O", "O", "O", "O", "O", "O", "O", "O", "O", "O", "O", "O", "Sr", "Sr", "Hf", "Hf", "Hf", "Hf", "Sr", "Sr", "O", "O", "O", "O", "O", "O", "O", "O", "O", "O", "O", "O", "Sr", "Sr", "Hf", "Hf", "Hf", "Hf", "Sr", "Sr", "O", "O", "O", "O", "O", "O", "Cu", "Cu", "Cu", "Cu", "Cu", "Cu", "Cu", "Cu", "Cu", "Cu", "Cu", "Cu", "Cu", "Cu", "Cu", "Cu", "Cu", "Cu", "Cu", "Cu", "Cu", "Cu", "Cu", "Cu", "Cu", "Cu", "Cu", "Cu", "Cu", "Cu", "Cu", "Cu", "Cu", "Cu", "Cu", "Cu", "Cu", "Cu", "Cu", "Cu", "Cu", "Cu", "Cu", "Cu", "Cu", "Cu", "Cu", "Cu", "Cu", "Cu", "Cu", "Cu", "Cu", "Cu", "Cu", "Cu", "Cu", "Cu", "Cu", "Cu"], "positions_angstrom": [[3.882, 8.093, 5.5], [3.882, 16.233, 5.5], [3.882, 4.115, 5.5], [3.882, 12.255, 5.5], [0.201, 2.034, 6.038], [0.201, 10.174, 6.038], [2.731, 6.104, 6.349], [2.731, 14.244, 6.349], [5.54, 0.048, 6.476], [5.54, 8.187, 6.476], [5.539, 4.021, 6.476], [5.539, 12.161, 6.476], [2.749, 2.035, 6.189], [2.749, 10.174, 6.189], [0.145, 6.104, 6.472], [0.145, 14.243, 6.472], [1.655, 3.899, 7.608], [1.655, 12.039, 7.608], [1.655, 0.17, 7.608], [1.655, 8.309, 7.608], [4.643, 0.25, 8.194], [4.643, 8.389, 8.194], [4.643, 3.819, 8.194], [4.643, 11.958, 8.194], [3.046, 6.104, 8.876], [3.046, 14.244, 8.876], [0.161, 2.034, 9.342], [0.161, 10.174, 9.342], [2.835, 16.262, 9.261], [2.835, 8.123, 9.261], [2.835, 4.086, 9.261], [2.835, 12.225, 9.261], [5.63, 6.104, 9.324], [5.63, 14.243, 9.324], [2.79, 2.035, 9.632], [2.79, 10.174, 9.632], [1.257, 4.371, 10.546], [1.257, 12.51, 10.546], [1.257, 7.838, 10.546], [1.257, 15.977, 10.546], [4.129, 7.852, 10.942], [4.128, 16.016, 10.956], [4.122, 4.336, 10.951], [4.146, 12.493, 10.93], [5.683, 2.033, 11.842], [5.693, 10.166, 11.869], [2.734, 6.125, 12.157], [2.751, 14.214, 12.167], [5.756, 16.257, 12.185], [5.73, 8.115, 12.201], [5.743, 4.085, 12.179], [5.751, 12.226, 12.196], [3.034, 2.021, 12.13], [3.015, 10.163, 12.19], [0.138, 6.091, 12.542], [0.133, 14.253, 12.553], [1.685, 3.74, 13.372], [1.75, 11.99, 13.285], [1.698, 0.31, 13.398], [1.666, 8.374, 13.379], [4.583, 0.176, 13.869], [4.515, 8.274, 13.865], [4.569, 3.914, 13.865], [4.546, 12.034, 13.844], [2.93, 6.083, 14.709], [2.97, 14.268, 14.74], [5.787, 2.031, 15.023], [5.759, 10.168, 15.044], [2.819, 0.032, 15.037], [2.723, 8.127, 15.068], [2.778, 4.047, 15.002], [2.753, 12.198, 15.026], [5.603, 6.079, 15.057], [5.641, 14.279, 15.072], [3.147, 2.055, 15.393], [2.896, 10.158, 15.25], [1.102, 4.11, 16.115], [0.967, 12.284, 15.851], [0.988, 7.981, 16.101], [1.166, 16.281, 16.163], [6.999, 6.778, 17.81], [4.529, 5.617, 17.909], [8.086, 4.55, 17.781], [5.771, 8.896, 17.789], [9.332, 7.793, 17.874], [6.955, 12.166, 17.761], [4.621, 11.096, 17.875], [8.209, 9.978, 17.765], [5.699, 14.28, 18.04], [9.281, 13.225, 17.841], [6.829, 17.494, 17.825], [4.504, 16.375, 17.822], [8.025, 15.324, 17.788], [5.735, 19.782, 17.754], [9.272, 18.611, 17.654], [8.623, 6.157, 19.622], [6.35, 5.092, 19.582], [3.988, 3.941, 19.561], [7.539, 8.37, 19.608], [5.236, 7.247, 19.621], [8.636, 11.59, 19.6], [6.386, 10.503, 19.551], [4.077, 9.431, 19.603], [7.49, 13.747, 19.616], [5.189, 12.639, 19.673], [8.632, 17.044, 19.571], [6.337, 15.936, 19.659], [3.963, 14.85, 19.643], [7.466, 19.165, 19.547], [5.166, 18.102, 19.536], [6.917, 6.704, 21.409], [4.604, 5.618, 21.409], [8.073, 4.533, 21.409], [5.761, 8.874, 21.409], [9.229, 7.789, 21.409], [6.917, 12.13, 21.409], [4.604, 11.045, 21.409], [8.073, 9.959, 21.409], [5.761, 14.3, 21.409], [9.229, 13.215, 21.409], [6.917, 17.556, 21.409], [4.604, 16.471, 21.409], [8.073, 15.386, 21.409], [5.761, 19.726, 21.409], [9.229, 18.641, 21.409], [8.651, 6.161, 23.19], [6.339, 5.076, 23.19], [4.026, 3.991, 23.19], [7.495, 8.332, 23.19], [5.183, 7.246, 23.19], [8.651, 11.587, 23.19], [6.339, 10.502, 23.19], [4.026, 9.417, 23.19], [7.495, 13.758, 23.19], [5.183, 12.672, 23.19], [8.651, 17.013, 23.19], [6.339, 15.928, 23.19], [4.026, 14.843, 23.19], [7.495, 19.184, 23.19], [5.183, 18.099, 23.19]]}, "run_times": ["search of a film's placings with PET-MAD (140 atoms): 130 s on 16 vCPUs (AMD EPYC).", "r²SCAN+rVV10 relaxation of a slab, 5 runs (60 to 140 atoms): 57 to 626 s each on 16 vCPUs (AMD EPYC).", "r²SCAN+rVV10 levels of a slab (140 atoms): 268 s on 16 vCPUs (AMD EPYC)."]}